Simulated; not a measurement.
{"formula": "Al2O3", "space_group": "R-3c", "property": "point defect", "of": {"defect": "B on O's site"}, "method": {"name": "HSE06 supercell at one k-point, with the atoms relaxed from where r²SCAN left them after a search in PBEsol, and corrected for its size, with r²SCAN's changes of energy in a larger supercell of 190 atoms", "program": "VASP 6.6.1, with our DFT code for the band gap and the permittivities, and pydefect 0.10.1 for the correction", "known_error": "This sort of defect wasn't checked systematically, but donors' levels deeper than 0.1 eV were 0.3 eV from measured ones on average, and anion vacancies' 0.5 eV; those tests had no larger supercell and no relaxation in the hybrid. This method failed a later check on impurities of many sorts, though it would have passed without the cases in Ge. It missed 11 of 52 measured levels, and we allowed at most a fifth. With each missed one put at a band edge, it was off by 17% of the gap on average, and a guess of mid-gap by 24%. That leaves out 54 more, which it hadn't settled or hadn't been run for. Of the 33 in hosts other than Ge it missed 2, and was off by 9%, against that guess's 24%."}, "notes": ["Charges from +3 to −3 were calculated, in a supercell of 80 atoms whose images lie 9.5 Å apart. There, at one mean-value k-point, away from Γ, VASP relaxed 40 defect structures with PBEsol, and then, with r²SCAN, the best at each charge that the defect held. A relaxation stops, often at its first step in the second functional, once it is predicted to gain under 4 meV more in the first or 8 meV in the second, and that gain is counted. One that runs out of steps may have up to 50 meV left. The size correction (after Kumagai and Oba) uses a static permittivity of 9.3 to 11.3 by axis.", "The remaining notes are on the crystal's structure and ground state.", "The gap in r²SCAN is typically 20 to 30% too narrow, by our tests."], "caution": "Some of these results are doubtful; see the notes after them.", "values": {"host_band_gap_eV": 8.09, "stable_charges": [3, 2, 1, 0, -1, -2, -3], "further_charges_may_be_stable": true, "transition_levels": [{"charges": "+3/+2", "above_valence_band_eV": 3.5, "below_conduction_band_eV": 4.59}, {"charges": "+2/+1", "above_valence_band_eV": 4.28, "below_conduction_band_eV": 3.82}, {"charges": "+1/0", "above_valence_band_eV": 4.79, "below_conduction_band_eV": 3.3}, {"charges": "0/-1", "above_valence_band_eV": 4.93, "below_conduction_band_eV": 3.16}, {"charges": "-1/-2", "above_valence_band_eV": 6.19, "below_conduction_band_eV": 1.9}, {"charges": "-2/-3", "above_valence_band_eV": 7.58, "below_conduction_band_eV": 0.52}], "capture_of_a_carrier": {"charge_before": 1, "captures": "hole", "zero_phonon_line_eV": 4.28, "relaxation_energy_eV": 1.56, "mean_phonon_energy_meV": 93, "huang_rhys_factor": 16.8, "classical_barrier_to_nonradiative_capture_eV": 1.19, "emission_peak_if_radiative_eV": 2.72, "emission_width_at_300_K_eV": 0.92}}, "structure": {"cell": {"a": 4.759, "c": 12.995}, "sites": [["Al", "12c", 0, 0, 0.1481], ["O", "18e", 0.3064, 0, 0.25]], "relaxed_in": "r²SCAN", "starting_structure": "a measured one from the Crystallography Open Database"}, "ground_state": {"method": "r²SCAN", "program": "our DFT code", "energy_above_hull_meV_per_atom": 0, "magnetic_order": "none"}, "notes_on_the_results": {"notes": ["VASP then relaxed the perfect cell and seven of the defect's structures in HSE06, on the same lattice. The perfect cell's atoms hardly moved. The valence-band top is the perfect cell's highest level, moved by r²SCAN's step from its k-point to the true top, and the gap of 8.1 eV is HSE06's by our DFT code.", "With r²SCAN, VASP also relaxed the states that are stable or nearly so in a larger supercell, of 190 atoms whose images lie 12.7 Å apart, and corrected them likewise. That changed their energies by +0.03 eV at +3, +0.05 eV at +2, +0.03 eV at +1, −0.08 eV at 0, −0.16 eV at −1, −0.21 eV at −2 and −0.25 eV at −3. HSE06 wasn't run in that cell, and its energies at those charges are given the same changes. A still larger cell might move a level by up to as much again, either way.", "As the Fermi level rises through the gap, the defect's charge goes from +3 to +2, then +1, then 0, then −1, then −2, then −3. (+3/+2) lies 3.50 eV above the valence-band top and 4.59 eV below the conduction-band bottom. (+2/+1) lies 4.28 eV above the valence-band top and 3.82 eV below the conduction-band bottom. (+1/0) lies 4.79 eV above the valence-band top and 3.30 eV below the conduction-band bottom. (0/−1) lies 4.93 eV above the valence-band top and 3.16 eV below the conduction-band bottom. (−1/−2) lies 6.19 eV above the valence-band top and 1.90 eV below the conduction-band bottom. (−2/−3) lies 7.58 eV above the valence-band top and 0.52 eV below the conduction-band bottom.", "Counting from the valence-band top, the study from r²SCAN's energies, in the same gap, has (+3/+2) at 3.50 eV; (+2/+1) at 4.44 eV; (+1/0) at 4.61 eV; (0/−1) at 5.15 eV; (−1/−2) at 6.27 eV; (−2/−3) at 7.80 eV.", "At a charge of −3, it has 4 Al at 1.86 to 1.93 Å, where O had 4 Al at 1.86 to 1.97 Å. At a charge of −2, with one unpaired electron and 59% of the atoms' spin on one B, it has 4 Al at 1.90 to 1.97 Å, where O had 4 Al at 1.86 to 1.97 Å. At a charge of −1, it has 4 Al at 1.94 to 2.04 Å, where O had 4 Al at 1.86 to 1.97 Å. At a charge of 0, with one unpaired electron and 59% of the atoms' spin on one B, it has 4 Al at 1.98 to 2.16 Å, where O had 4 Al at 1.86 to 1.97 Å. At a charge of +1, it has 2 O at 1.62 to 1.69 Å and 2 Al at 2.02 to 2.09 Å, where O had 4 Al at 1.86 to 1.97 Å (of which 2 Al are now 2.07 to 2.94 Å away), and lies 1.0 Å off the site.", "The defect's own relaxation in HSE06 gained 0.01 eV at +3, 0.01 eV at +2, 0.01 eV at +1, 0.01 eV at 0, 0.01 eV at −1, 0.01 eV at −2 and 0.01 eV at −3.", "At a charge of +1 the defect can capture a hole from the valence-band top, which frees 4.28 eV. The atoms then move, by 1.4 amu^½ Å in mass-weighted distance, and give 1.56 eV to phonons, so the emission peaks at 2.72 eV. Of that relaxation, 0.46 eV is the correction for the cell's size, mostly for the ions' polarisation beyond it. The motion and its forces are only those within the cell. By the forces that set off that motion, the phonons' mean energy is 93 meV, and so the Huang–Rhys factor is 17. That makes the band 0.89 eV wide at half its height in the cold, and 0.92 eV at 300 K. The two states' parabolas cross 1.2 eV up, which is the classical barrier to capture without light. Any error in HSE06's gap passes into these energies. Stiff modes rule the phonons' mean energy, so the Huang–Rhys factor is a lower bound. In our one test, HSE06 put the emission of C in GaN 0.6 eV too low.", "No charge more positive than +3 was calculated, though it may reach one, so a level may be missing. Only the nearest neighbours are listed, so longer bonds may be left out.", "The charge 0 is stable by only 0.07 eV, which is within this method's error, so it may not be stable at all. HSE06 often makes so wide a gap too narrow, by a few tenths of an eV or, in the widest, by over 2 eV, so levels may lie further from one edge or both than is given, and one just inside the true gap may be missed.", "The functionals r²SCAN and HSE06 agree that this defect can turn positive (a donor level) or negative (an acceptor level), and that it is stable at a charge of +3, +2, +1, 0, −1, −2 and −3. A level counts here however deep it is, and needn't dope the crystal. Further charges may be stable in each. Of the levels that can be compared, (0/−1) differs most: r²SCAN and HSE06 put it 64% and 61% of the way up their gaps, and differ by 3% of the gap. These results aren't independent: the hybrid starts from r²SCAN's structures and spins and tries no other charge, and r²SCAN takes HSE06's band edges. The defect wasn't calculated in DD-RSH-CAM."]}, "run_times": {"this_property": ["Our DFT code, r²SCAN single point (10 atoms, 100 k-points): 6 s on 4 vCPUs (Intel Xeon).", "Our DFT code, HSE06 single point with band energies (10 atoms, 4×4×4 k-mesh, bands at 1 k-point): 9 s on 16 vCPUs (AMD EPYC).", "Our DFT code, r²SCAN single point with band energies (10 atoms, 6×6×6 k-mesh, bands at 4 k-points): 5 s on 4 vCPUs (Intel Xeon).", "Our DFT code, r²SCAN DFPT Γ-point phonons, permittivity and Born charges with their ground state (10 atoms, 100 k-points, further k-points of its own for the field's response): 9 s on 16 vCPUs (AMD EPYC).", "pydefect, finite-size charge corrections, 57 runs: 2 to 3 s each on 4 vCPUs (AMD EPYC), summing to 2.1 min.", "Its runs, timed or not, include those on the perfect crystal, and the semilocal search for the defect's structures."]}}